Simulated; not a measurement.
{"formula": "Ta2VO6", "space_group": "P-31m", "property": "refractive index and optical absorption", "method": {"name": "r²SCAN+U by independent particles, moved to HSE06's gap, without excitons, local fields, phonons or spin–orbit coupling", "program": "dft", "known_error": "We have no test on magnets, and in our tests on 54 other crystals with direct gaps over 1.2 eV, it missed the refractive index measured below the gap by 3% on average."}, "notes": ["In a magnet one shift for all transitions is crude, and those within an ion's own shell, which colour many such crystals, are missing.", "HSE06 can hold up moments and open a false gap in a compound that is really a metal, as many with one d electron or a mixed valence are.", "The onsets share the error of HSE06's gap. In our tests on seven magnetic oxides of Ti or V, HSE06's gap was 0.9 to 2.2 eV wider than the measured one.", "The remaining notes are on the crystal's structure and ground state.", "In our tests on oxides, the gap in r²SCAN with a U missed measured ones by 0.5 eV on average, and was about as often too wide as too narrow.", "r²SCAN+U can choose the wrong magnetic order, or give one to a crystal that really has none."], "caution": "The crystal's structure or ground state is in some doubt; see the notes after the results.", "values": {"refractive_index_at_long_wavelengths": 2.24, "electronic_permittivity": 5.03, "refractive_index_at_589_nm": 2.44, "refractive_index_at_589_nm_by_polarisation": {"across c": 2.5, "along c": 2.31}, "birefringence_at_long_wavelengths": 0.163, "birefringence_at_589_nm": 0.186, "abbe_number": null, "onset_of_direct_absorption_at_1_per_μm_eV": 2.46, "onset_above_band_gap_eV": 0.0, "onset_of_direct_absorption_at_10_per_μm_eV": 2.51, "direct_absorption_at_589_nm_per_μm": 0, "efficiency_of_an_ideal_solar_cell_0.5_μm_thick_by_direct_absorption_percent": 13.2}, "structure": {"cell": {"a": 5.214, "c": 4.507}, "sites": [["Ta", "2c", "1/3", "2/3", 0], ["V", "1b", 0, 0, 0.5], ["O", "6k", 0.3531, 0, 0.2332]], "relaxed_in": "r²SCAN+U (U = 1 eV on V)", "starting_structure": "a calculated one from the Alexandria database"}, "ground_state": {"method": "r²SCAN+U", "program": "dft", "energy_above_hull_meV_per_atom": 88, "magnetic_order": "antiferromagnetic"}, "notes_on_the_results": {"notes": ["Every transition is moved up by 0.81 eV, which makes the least direct gap 2.46 eV, as in HSE06. That is also its band gap.", "The transition across r²SCAN+U's least direct gap is forbidden or nearly so: its Kane energy 2|p|²/m is under 0.01 eV. No transition at that point up to 3.0 eV higher has a mean Kane energy of 1 eV. But absorption is strong just above that gap, so the transition across the least direct gap doesn't describe the edge.", "The polarisations' onsets lie close together: their spread, from where one reaches 1 per μm to where all do, is 0.03 eV.", "Up to 9 eV, the mean ε₂, smoothed, has peaks of 2.8 at 2.7 eV, 1.3 at 4.0 eV and 7.2 at 6.6 eV.", "The mean index rises by 0.4699 from 656 to 486 nm, for an Abbe number of 3.1, which doesn't count, since the crystal absorbs at or near those wavelengths.", "Sunlight (AM1.5G) offers 6.7 mA/cm² above the band gap of 2.46 eV, of which a film 500 nm thick on a mirror, with no reflection at its front, absorbs 6.6. With only the radiative loss of a perfect absorber with that gap, a film's efficiency would be 13.2%.", "The remaining notes are on the crystal's structure and ground state.", "The crystal lies 88 meV per atom above another structure of this formula, a measured one (COD 1001151) in space group P4_2/mnm."]}, "run_times": {"this_property": ["HSE06 single point with band energies (18 atoms, 48 k-points, bands at 5 k-points, spin-polarised): 53 s on 16 vCPUs (AMD EPYC).", "r²SCAN+U single point with independent-particle optics, 2 runs (18 atoms, 196 k-points, spin-polarised): 14 s (1 k-point for the optics, 55 empty bands) and 5.7 min (79 empty bands) on 16 vCPUs (AMD EPYC).", "Together these used 1.8 vCPU-hours."]}}